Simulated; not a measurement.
{"material": "amorphous ZrO₂", "defect": "Br in place of O", "method": "These results are calculated by density functional theory, in the hybrid HSE06 unless a key names another functional. The film is modelled by 6 periodic cells, with no surface, which were chosen from 12 for a low energy and a wide gap. First the learned potential PET-MAD-S 1.6 quenched them from the melt at about 70 K/ps, with springs to keep hot anions from pairing. r²SCAN then aged each by keeping whichever of over 100 local disturbances lowered it, and r²SCAN+rVV10 relaxed it to zero stress. Plain r²SCAN then relaxed its atoms once more. Each site is a random O atom of a cell. The film only relaxes about the defect, and isn't melted or annealed with it, so an impurity that was there during growth may be bonded otherwise. Our plane-wave PAW DFT code relaxed each charge at fixed volume and spin, first in r²SCAN (500 eV) from distorted starts and from the neighbouring charges' structures, and then in HSE06 (450 eV) from the best of those, at Γ. Spin–orbit coupling and zero-point motion are left out. Charged cells have Kumagai and Oba's correction, and vertical levels that of Gake et al., both in our own code, with the film's dielectric constants from perturbation theory in r²SCAN, at Γ in one to three of its cells.", "known_error": "In our tests, mostly on vacancies, H and main-group guests in oxides and nitrides, a site's thermodynamic level in HSE06 moved by 0.05 eV in VASP at the same structures (root mean square), by 0.2 in a cell four times as large, and by 0.2 with 60% more starts, which moved a mean of six sites by 0.1. Most hardly moved, and a few by 1 eV or more. Those starts moved HSE06's vertical levels by 0.4 eV, and formation energies in both HSE06 and r²SCAN by 0.2, apart from two sites in Si₃N₄. Where we compared them, HSE06's gaps of such cells lay from about 1.5 eV under measured ones (SiO₂ and AlN) to about 1 over (Nb₂O₅), so whether a level near an edge is in a real film's gap isn't settled.", "check_against_measurements": "In HSE06, eleven vertical levels in amorphous oxides were 0.9 eV from measured absorption, photoemission and detrapping energies (root mean square), which misses our bar of 0.6, though an absorption also has the attraction that these leave out. The error in a change was 1.2 eV, against 2.1 for predicting none. HSE06's thermodynamic levels in two silicate glasses failed against redox potentials in melts: under 80% of pairs were in order, and changes were worse than predicting none. A melt compensates each charge and these cells don't, and the errors follow the defect's charge, by about 1 eV for each unit.", "definitions": "A level is the Fermi level at which two relaxed charges are equal in energy, whatever barrier lies between them. A vertical level keeps the atoms of its first charge, and has no attraction between electron and hole. Each method's edges are its own highest filled and lowest empty levels of the same cell with nothing added. They can be tail states, and they and the film's own traps can lie on the miscoordinated atoms that a fast quench leaves. U is the level at which a charge gains an electron less that at which it loses one. It is given only at sites where every carrier is on or beside the defect, so its mean needn't be the difference of the mean levels. A carrier counts as spread if under about half of it lies in a sphere of 15 atoms' volume. So small a cell can't hold a shallow, hydrogen-like state. A state with no unpaired electron is spin-restricted. Each method has its own state of each charge, which is the lowest that it found, except that one with a spread carrier has to be 0.7 eV lower to count, and one with a carrier trapped elsewhere 0.5 eV. Charges that weren't tried can be lower, as the film itself can trap further carriers. A bond is any contact within 0.45 Å of the covalent radii's sum that no third atom bridges at over 80°. Formation energies have the Fermi level at the method's own valence edge, and exchange atoms with solid Br₂ and O₂ molecules. They leave out what the glass itself gained, where undoing the defect shows a gain. An atom's spin or share is that in its Voronoi cell.", "charges_tried": ["+1", "0", "−1"], "site": "2 of 6", "place_angstrom": [1.77, 8.99, 1.58], "bonds_of_the_O_that_was_there_in_r2scan": "Zr at 2.16, Zr at 2.19, Zr at 2.22, Zr at 2.44 Å", "the_host_cells_atoms_by_number_of_bonds_in_r2scan": {"O": {"2": 3, "3": 43, "4": 26}, "Zr": {"5": 1, "6": 15, "7": 16, "8": 4}}, "structure_before_relaxing_made_from_the_r2scan_host": {"lattice_angstrom": [[10.861, 0.151, -0.11], [0.15, 10.76, 0.045], [-0.113, 0.045, 11.464]], "positions_angstrom": {"O1": [0.73, 4.31, 7.29], "O2": [6.19, 6.11, 2.67], "O3": [8.78, 1.59, 7.95], "O4": [4.35, 8.71, 2.46], "O5": [4.2, 3.57, 3.59], "O6": [9.13, 3.8, 9.23], "O7": [7.6, 9.47, 9.8], "O8": [1.07, 7.69, 3.89], "O9": [5.86, 8.81, 6.15], "O10": [7.68, 1.45, 10.52], "O11": [7.83, 4.8, 4.19], "O12": [6.76, 4.52, 10.33], "O13": [4.13, 9.44, 11.27], "O14": [4.54, 1.29, 11.32], "O15": [1.92, 7.58, 10.97], "O16": [0.41, 2.26, 9.18], "O17": [2.06, 2.89, 0.31], "O18": [6.11, 3.83, 1.19], "O19": [1.89, 5.22, 5.14], "O20": [6.24, 3.5, 5.52], "O21": [0.19, 0.56, 0.43], "O22": [4.6, 7.07, 7.99], "O23": [7.41, 7.14, 4.8], "O24": [0.77, 10.2, 3.79], "O25": [3.66, 10.44, 4.67], "O26": [0.07, 10.2, 6.84], "O27": [3.08, 10.4, 7.68], "O28": [3.69, 4.33, 6.91], "O29": [3.76, 1.9, 5.94], "O30": [10.2, -0.07, 9.42], "O31": [2.92, 2.02, 8.66], "O32": [1.68, 2.32, 4.25], "O33": [6.6, 6.89, 9.81], "O34": [0.8, 1.76, 6.66], "O35": [5.22, 6.02, 5.3], "O36": [10.17, 5.62, 4.28], "O37": [10.24, 1.79, 2.98], "O38": [8.07, 9.63, 7.39], "O39": [2.84, 6.3, 2.16], "O40": [9.06, 10.29, 1.9], "O41": [8.75, 6.04, 10.92], "O42": [6.71, 9.46, 3.83], "O43": [2.85, 5.44, 9.22], "O44": [2.15, 10.86, 10.16], "O45": [7.63, 2.49, 3.04], "O46": [9.8, 7.99, 6.16], "O47": [0.65, 5.04, 10.47], "O48": [8.58, 4.92, 1.79], "O49": [0.96, 8.74, 9.03], "O50": [7.55, 6.92, 7.42], "O51": [1.6, 6.89, 7.17], "O52": [6.26, 4.65, 7.89], "O53": [5.37, 1.07, 2.92], "O54": [9.03, 4.99, 6.86], "O55": [10.57, 6.73, 1.85], "O56": [10.1, 6.87, 8.51], "O57": [10.09, 3.06, 0.39], "O58": [6.09, 0.96, 6.67], "O59": [9.24, 8.35, 3.64], "O60": [0.41, 4.04, 2.4], "O61": [6.71, 10.44, 1.16], "O62": [7.72, 7.58, 1.28], "O63": [10.16, 8.82, 0.2], "O64": [8.83, 10.87, 4.72], "O65": [4.8, 6.33, 11.43], "O66": [9.67, 2.81, 5.3], "O67": [4.3, 3.73, 10.22], "O68": [3.55, 7.81, 4.91], "O69": [2.76, 0.76, 2.15], "O70": [5.67, 1.89, 8.96], "O71": [5.43, 10.08, 8.53], "Zr72": [6.92, 5.76, 0.53], "Zr73": [5.48, 7.71, 4.08], "Zr74": [2.1, 3.29, 6.04], "Zr75": [3.45, 6.35, 6.39], "Zr76": [9.7, 1.86, 10.3], "Zr77": [2.2, 3.52, 9.95], "Zr78": [5.98, 2.73, 10.94], "Zr79": [10.01, 8.99, 7.95], "Zr80": [4.66, 10.47, 6.44], "Zr81": [8.51, 6.56, 3.11], "Zr82": [-0.11, 6.03, 6.3], "Zr83": [7.44, 0.43, 2.96], "Zr84": [0.94, 1.93, 1.68], "Zr85": [8.24, 5.58, 8.99], "Zr86": [4.92, 5.52, 9.45], "Zr87": [8.14, 9.26, 0.3], "Zr88": [8.09, 9.03, 5.37], "Zr89": [9.41, 3.56, 3.41], "Zr90": [4.7, 10.61, 1.38], "Zr91": [6.38, 8.25, 8.31], "Zr92": [7.22, 0.53, 8.55], "Zr93": [1.25, 6.65, 9.27], "Zr94": [5.25, 2.88, 7.09], "Zr95": [7.05, 5.39, 6.02], "Zr96": [2.51, 9.1, 3.61], "Zr97": [10.63, 8.91, 2.32], "Zr98": [10.33, 5.08, 0.46], "Zr99": [10.6, 0.93, 4.9], "Zr100": [3.9, 0.38, 9.58], "Zr101": [9.94, 3.18, 7.4], "Zr102": [0.9, 9.53, 11.03], "Zr103": [3.56, 7.54, 0.77], "Zr104": [1.12, 0.43, 8.23], "Zr105": [6.09, 3.96, 3.24], "Zr106": [1.28, 5.77, 3.23], "Zr107": [3.61, 1.68, 3.81], "Br108": [1.77, 8.99, 1.58]}}, "gap_in_hse06_ev": 5.35, "gap_in_r2scan_ev": 4.2, "levels": [{"charges": "+1/0", "above_valence_edge_in_hse06_ev": 4.98, "below_conduction_edge_in_hse06_ev": 0.37, "above_valence_edge_in_r2scan_ev": 4.19, "notes_on_hse06": ["Here the spin changes on the atoms beside the Br, and hardly on the Br itself."]}, {"charges": "0/−1", "above_valence_edge_in_hse06_ev": 5.08, "below_conduction_edge_in_hse06_ev": 0.27, "above_valence_edge_in_r2scan_ev": 3.79, "notes_on_hse06": ["Here the spin changes on the atoms beside the Br, and hardly on the Br itself."]}], "vertical_levels": [{"from_charge": "0", "to_charge": "+1", "above_valence_edge_in_hse06_ev": 4.14, "below_conduction_edge_in_hse06_ev": 1.21}, {"from_charge": "−1", "to_charge": "0", "above_valence_edge_in_hse06_ev": 4.42, "below_conduction_edge_in_hse06_ev": 0.93}], "u_by_charge_in_hse06_ev": {"0": 0.1}, "states_in_hse06": [{"charge": "+1", "unpaired_electrons": 0, "lowest_of_the_charges_tried_at_fermi_levels": "below 4.98 eV", "formation_energy_in_r2scan_ev": 1.43, "correction_included_in_hse06_ev": 0.2, "bonds_of_the_added_Br": "Zr at 2.63, Zr at 2.71, Zr at 2.72, Zr at 2.92 Å", "unpaired_electrons_tried_in_either_method": [0], "starts": {"HSE06": 1, "r²SCAN": 11}, "largest_force_ev_per_angstrom": 0.017, "relaxed_positions_of_atoms_that_moved_over_0.15_angstrom": {"O2": [6.27, 5.92, 2.58], "O4": [4.73, 8.49, 2.34], "O7": [7.46, 9.56, 9.9], "O8": [0.9, 7.53, 4.35], "O14": [4.65, 1.26, 11.45], "O17": [2.06, 2.92, 0.09], "O21": [0.19, 0.68, 0.28], "O23": [7.21, 7.15, 4.77], "O24": [0.64, 10.05, 4.13], "O25": [3.54, 10.3, 4.69], "O26": [0.24, 10.04, 6.75], "O27": [2.77, 10.09, 7.19], "O31": [2.9, 1.8, 8.61], "O40": [9.07, 10.24, 2.05], "O43": [2.86, 5.51, 9.0], "O44": [2.22, 10.7, 10.08], "O51": [1.56, 7.12, 7.05], "O55": [10.69, 6.83, 1.92], "O57": [10.15, 3.19, 0.32], "O59": [9.1, 8.28, 3.75], "O68": [3.43, 7.8, 5.22], "O69": [2.82, 1.15, 2.02], "O71": [5.22, 10.06, 8.49], "Zr73": [5.27, 7.88, 4.25], "Zr75": [3.44, 6.22, 6.57], "Zr77": [2.2, 3.52, 9.77], "Zr81": [8.34, 6.52, 3.13], "Zr82": [-0.07, 6.05, 6.14], "Zr84": [0.99, 2.06, 1.54], "Zr90": [4.75, 10.52, 1.53], "Zr96": [1.84, 9.07, 5.47], "Zr97": [10.53, 8.87, 2.6], "Zr99": [10.46, 1.03, 4.9], "Zr100": [3.99, 0.35, 9.81], "Zr102": [0.73, 9.59, 10.93], "Zr103": [3.71, 7.47, 0.8], "Br108": [2.08, 9.37, 1.87]}}, {"charge": "0", "unpaired_electrons": 1, "carriers": "on or beside the defect", "lowest_of_the_charges_tried_at_fermi_levels": "above 4.98 eV and below 5.08 eV", "formation_energy_in_r2scan_ev": 5.63, "bonds_of_the_added_Br": "Zr at 2.62, Zr at 2.68, Zr at 2.75, Zr at 2.86 Å", "atoms_with_most_spin": [{"atom": "Zr97", "spin": 0.27, "from_the_added_atom_angstrom": 2.6, "bonds": "O at 1.97, O at 2.14, O at 2.15, O at 2.21, O at 2.36, O at 2.38, Br at 2.62 Å"}, {"atom": "Zr102", "spin": 0.27, "from_the_added_atom_angstrom": 2.7, "bonds": "O at 2.03, O at 2.11, O at 2.11, O at 2.15, O at 2.25, O at 2.33, Br at 2.68 Å"}], "other_minima": [{"uncorrected_energy_over_this_in_hse06_ev": -0.2, "unpaired_electrons": 1, "carriers": "some trapped elsewhere in the film"}], "unpaired_electrons_tried_in_either_method": [1], "starts": {"HSE06": 3, "r²SCAN": 15}, "largest_force_ev_per_angstrom": 0.043, "relaxed_positions_of_atoms_that_moved_over_0.15_angstrom": {"O2": [6.23, 5.91, 2.58], "O4": [4.74, 8.49, 2.34], "O8": [0.94, 7.49, 4.23], "O13": [4.29, 9.38, 11.22], "O17": [1.99, 3.01, 0.1], "O21": [0.07, 0.68, 0.3], "O24": [0.56, 10.01, 4.1], "O25": [3.29, 10.36, 4.97], "O26": [0.51, 10.03, 6.77], "O27": [3.14, 10.48, 7.83], "O29": [3.9, 1.85, 5.99], "O30": [10.19, 0.01, 9.27], "O31": [2.55, 2.32, 8.24], "O32": [1.64, 2.24, 4.59], "O34": [0.51, 1.77, 6.74], "O43": [2.84, 5.58, 9.0], "O44": [2.21, 11.03, 10.2], "O47": [0.67, 5.2, 10.43], "O51": [1.58, 7.19, 7.0], "O53": [5.25, 0.85, 3.12], "O55": [10.73, 6.77, 1.86], "O56": [10.12, 7.03, 8.59], "O57": [10.07, 3.19, 0.3], "O67": [4.2, 3.72, 10.06], "O68": [3.48, 7.83, 5.16], "O69": [2.73, 1.23, 2.09], "O70": [5.5, 1.74, 8.98], "Zr73": [5.34, 7.86, 4.22], "Zr74": [2.12, 3.18, 6.33], "Zr76": [9.59, 1.96, 10.25], "Zr77": [2.08, 3.65, 9.76], "Zr78": [5.84, 2.69, 10.88], "Zr81": [8.35, 6.54, 3.09], "Zr84": [0.94, 2.07, 1.47], "Zr90": [4.75, 10.55, 1.53], "Zr93": [1.29, 6.81, 9.34], "Zr96": [1.74, 8.96, 5.37], "Zr97": [10.59, 8.82, 2.44], "Zr99": [10.56, 1.07, 4.86], "Zr100": [3.98, 0.07, 9.79], "Zr102": [0.77, 9.65, 11.0], "Zr103": [3.71, 7.41, 0.84], "Zr104": [1.18, 0.57, 8.31], "Zr107": [3.48, 1.65, 3.88], "Br108": [2.15, 9.42, 1.89]}}, {"charge": "−1", "unpaired_electrons": 0, "carriers": "on or beside the defect", "lowest_of_the_charges_tried_at_fermi_levels": "above 5.08 eV", "formation_energy_in_r2scan_ev": 9.42, "correction_included_in_hse06_ev": -0.09, "bonds_of_the_added_Br": "Zr at 2.59, Zr at 2.65, Zr at 2.77, Zr at 2.85 Å", "other_minima": [{"uncorrected_energy_over_this_in_hse06_ev": -0.5, "unpaired_electrons": 0, "carriers": "some trapped elsewhere in the film"}], "unpaired_electrons_tried_in_either_method": [0, 2], "starts": {"HSE06": 3, "r²SCAN": 22}, "largest_force_ev_per_angstrom": 0.03, "relaxed_positions_of_atoms_that_moved_over_0.15_angstrom": {"O2": [6.22, 5.85, 2.56], "O3": [8.65, 1.7, 7.97], "O4": [4.75, 8.48, 2.36], "O8": [0.93, 7.43, 4.31], "O13": [4.31, 9.36, 11.22], "O17": [1.99, 3.02, 0.09], "O18": [6.13, 3.66, 1.15], "O21": [0.06, 0.68, 0.28], "O23": [7.26, 7.16, 4.75], "O24": [0.56, 10.0, 4.11], "O25": [3.31, 10.36, 4.95], "O26": [0.5, 10.02, 6.78], "O27": [3.13, 10.47, 7.83], "O29": [3.9, 1.85, 5.99], "O30": [10.17, 0.02, 9.24], "O31": [2.54, 2.32, 8.23], "O32": [1.64, 2.22, 4.59], "O34": [0.5, 1.76, 6.74], "O37": [10.38, 1.85, 2.97], "O43": [2.84, 5.58, 8.99], "O44": [2.22, 11.05, 10.19], "O47": [0.67, 5.19, 10.41], "O51": [1.58, 7.17, 7.02], "O53": [5.26, 0.88, 3.1], "O55": [10.82, 6.76, 1.81], "O56": [10.1, 7.04, 8.62], "O57": [10.06, 3.19, 0.29], "O62": [7.59, 7.46, 1.27], "O63": [10.06, 8.79, 0.0], "O65": [4.82, 6.19, 11.36], "O67": [4.19, 3.71, 10.05], "O68": [3.46, 7.83, 5.19], "O69": [2.71, 1.25, 2.09], "O70": [5.49, 1.72, 8.98], "Zr72": [6.93, 5.6, 0.52], "Zr73": [5.32, 7.9, 4.26], "Zr74": [2.12, 3.17, 6.33], "Zr75": [3.45, 6.24, 6.52], "Zr76": [9.58, 1.96, 10.24], "Zr77": [2.08, 3.65, 9.74], "Zr78": [5.83, 2.68, 10.87], "Zr81": [8.32, 6.56, 3.07], "Zr82": [-0.04, 6.04, 6.13], "Zr84": [0.93, 2.07, 1.46], "Zr87": [8.17, 9.17, 0.44], "Zr90": [4.76, 10.53, 1.54], "Zr93": [1.29, 6.82, 9.33], "Zr96": [1.71, 8.95, 5.37], "Zr100": [3.98, 0.05, 9.79], "Zr102": [0.77, 9.64, 11.03], "Zr103": [3.72, 7.41, 0.84], "Zr104": [1.17, 0.56, 8.32], "Zr107": [3.48, 1.64, 3.87], "Br108": [2.15, 9.43, 1.89]}}]}